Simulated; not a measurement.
{"formula": "K4CuSi2O7", "space_group": "P-1", "property": "electric field gradients and quadrupole couplings", "method": {"name": "r²SCAN+U (U = 3 eV on Cu)", "program": "dft", "known_error": "In our tests on 74 crystals, none a known magnet or with a U, 83 quadrupole couplings lay typically 10% from the measured ones, but small ones can be far off, and in four salts with nearly degenerate d orbitals Fe's Mössbauer splittings were mostly 1.6 to 3 times too large."}, "notes": ["The gradients are for atoms at rest. Vzz is the tensor's principal value of largest size. A coupling is the size of eQVzz/h, for the isotope's tabulated quadrupole moment Q (Stone, IAEA, INDC(NDS)-0833, 2021). A site's number counts its element's sites in the structure's order.", "The gradients are those of the magnetic state, whose order, uneven filling of the orbitals or slight distortion can give a site a gradient or an asymmetry that the structure's symmetry forbids. Where it makes a site's atoms differ, the largest is given. An NQR line leaves out the hyperfine field of that order, which would split it.", "The remaining notes are on the crystal's structure and ground state.", "In our tests on ten oxides and oxychlorides of divalent Cu, the gap in r²SCAN with a U missed measured ones by 0.4 eV on average, and was from 1.0 too narrow to 0.4 too wide.", "r²SCAN+U can choose the wrong magnetic order, or give one to a crystal that really has none."], "caution": "Some of these results are doubtful; see the notes after them.", "structure": {"cell": {"a": 6.057, "b": 6.778, "c": 6.861, "alpha": 113.73, "beta": 99.8, "gamma": 106.52}, "sites": [["K", "2i", 0.1867, 0.4304, 0.7844], ["K", "2i", 0.4289, 0.9528, 0.7194], ["Cu", "1a", 0, 0, 0], ["Si", "2i", 0.2787, 0.4264, 0.2745], ["O", "1h", 0.5, 0.5, 0.5], ["O", "2i", 0.0189, 0.2641, 0.2745], ["O", "2i", 0.2858, 0.658, 0.2624], ["O", "2i", 0.3176, 0.2328, 0.0571]], "relaxed_in": "r²SCAN+U (U = 3 eV on Cu)", "starting_structure": "a calculated one from the Open Quantum Materials Database"}, "values": {"sites": {"K1": {"Vzz_1e21_V_per_m2": 2.5, "asymmetry": 0.62, "isotope": "39K", "quadrupole_coupling_size_MHz": 3.64, "highest_NQR_line_MHz": 1.93}, "K2": {"Vzz_1e21_V_per_m2": 2.65, "asymmetry": 0.34, "isotope": "39K", "quadrupole_coupling_size_MHz": 3.86, "highest_NQR_line_MHz": 1.97}, "Cu": {"Vzz_1e21_V_per_m2": -4.94, "asymmetry": 0.43, "Vzz_axis": "at 88° to its shortest bond (to O)", "isotope": "63Cu", "quadrupole_coupling_size_MHz": 26.3, "highest_NQR_line_MHz": 13.5}, "Si": {"Vzz_1e21_V_per_m2": -3.77, "asymmetry": 0.56}, "O1": {"Vzz_1e21_V_per_m2": 8.75, "asymmetry": 0.27, "isotope": "17O", "quadrupole_coupling_size_MHz": 5.42, "highest_NQR_line_MHz": 1.6}, "O2": {"Vzz_1e21_V_per_m2": -4.53, "asymmetry": 0.86, "isotope": "17O", "quadrupole_coupling_size_MHz": 2.8, "highest_NQR_line_MHz": 0.758}, "O3": {"Vzz_1e21_V_per_m2": 3.79, "asymmetry": 0.34, "isotope": "17O", "quadrupole_coupling_size_MHz": 2.35, "highest_NQR_line_MHz": 0.689}, "O4": {"Vzz_1e21_V_per_m2": -4.74, "asymmetry": 0.76, "isotope": "17O", "quadrupole_coupling_size_MHz": 2.94, "highest_NQR_line_MHz": 0.808}}}, "ground_state": {"method": "r²SCAN+U", "program": "dft", "energy_above_hull_meV_per_atom": 10, "magnetic_order": "antiferromagnetic"}, "notes_on_the_results": {"notes": ["By Löwdin's projections, Cu's d orbitals hold 9.35 electrons, and dxy + dx²−y² − (dxz + dyz)/2 − dz² is −0.55, with z along the axis of Vzz. These counts move charge from anions to cations, so they compare only between sites with like neighbours, and to about 0.03 electron. A positive imbalance makes Vzz more positive, but uneven p orbitals, which aren't counted, often outweigh it.", "Where the asymmetry is near 1, Vzz's sign and axis say little.", "The remaining notes are on the crystal's structure and ground state.", "The electrons with a U may settle in several states, and this is the lowest that a search found in this cell."]}, "run_times": {"this_property": ["r²SCAN+U single point with electric field gradients (28 atoms, 90 k-points, spin-polarised): 72 s on 16 vCPUs (Intel Xeon).", "r²SCAN+U single point (28 atoms, 90 k-points, spin-polarised): 47 s on 16 vCPUs (AMD EPYC).", "Together these used 32 vCPU-minutes."]}}